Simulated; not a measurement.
{"formula": "NiCr2O4", "space_group": "Imma", "property": "relaxed structure and ground state", "method": {"name": "MS2", "program": "VASP 6.6.1", "in_general": "The crystal is relaxed with density functional theory in VASP, a plane-wave PAW code, using MS2, a meta-GGA functional, with spin. DFT starts from a learned potential's guess (PET-MAD or PET-OMat) where that lies near the starting structure, and from the starting structure too where the guess goes far. A few collinear magnetic orders are tried wherever a moment survives, and the relaxation keeps the starting symmetry unless such an order lowers it. All this is at 0 K, for perfectly ordered crystals, without zero-point energy, spin–orbit coupling, a Hubbard U or long-range dispersion forces. VASP gives the energies, forces and stresses, and our own optimiser moves the atoms and the cell, with the stress corrected for the finite cutoff. In our tests, runs on one structure settled in states up to 0.17 eV per atom apart, and volumes were up to 8% too small."}, "caution": "Some of these results are doubtful; see the notes after them.", "structure": {"cell": {"a": 5.858, "b": 6.096, "c": 7.963}, "sites": [["Ni", "4e", 0, 0.25, 0.64], ["Cr", "4a", 0, 0, 0], ["Cr", "4c", 0.25, 0.25, 0.25], ["O", "8h", 0, 0.0335, 0.2477], ["O", "8i", 0.2235, 0.25, 0.0006]], "relaxed_in": "MS2", "starting_structure": "a measured one from the Crystallography Open Database", "before_relaxation": {"space_group": "Fd-3m", "origin_choice": 2, "cell": {"a": 8.309}, "sites": [["Ni", "8a", 0.125, 0.125, 0.125], ["Cr", "16d", 0.5, 0.5, 0.5], ["O", "32e", 0.2615, 0.2615, 0.2615]]}}, "values": {"volume_Å3_per_atom": 10.15, "density_g_per_cm3": 5.3, "formation_energy_eV_per_atom": -1.97, "band_gap_eV": 1.2, "least_direct_gap_eV": 1.34, "magnetic_order": "ferrimagnetic", "net_spin_moment_μB_per_formula_unit": 0.0, "largest_atomic_spin_moment_μB": 2.34}, "measured": ["Measured at 302 K, in space group Fd-3m: a = 8.309 Å (Ueno et al., Acta Crystallographica C, 1999; COD 2009226). The relaxed volume is 0.9% smaller. The relaxed crystal is less symmetric than the measured one: its cell's shape differs by strains of up to 4.0%, and its atoms are displaced by up to 0.12 Å."], "notes_on_the_results": {"notes": ["Relaxed NiCr₂O₄: space group Imma, 14 atoms in the primitive cell, 10.15 Å³ per atom, 5.30 g/cm³", "The crystal began in space group Fd-3m with 14 atoms in the primitive cell, and lost some of that symmetry.", "Neighbours: Ni has 4 O (2 at 1.95 and 2 at 1.97 Å) [NiO₄ tetrahedron, angles 105 to 125°]. Cr1 has 6 O (2 at 1.98 and 4 at 2.01 Å) [CrO₆ octahedron, angles 81 to 99°]. Cr2 has 6 O (4 at 1.97 and 2 at 1.99 Å) [CrO₆ octahedron, angles 84 to 96°]. O1 has 1 Ni at 1.95 Å and 3 Cr (2 at 1.97 and 1 at 1.98 Å). O2 has 1 Ni at 1.97 Å and 3 Cr (1 at 1.99 and 2 at 2.01 Å). The shortest Cr–Cr distance is 2.90 Å, Ni–Cr 3.25 Å and Ni–Ni 3.41 Å.", "Formation energy: −1.970 eV per atom, from ferromagnetic fcc Ni (space group Fm-3m), antiferromagnetic bcc Cr (space group Im-3m) and O₂ molecules.", "Magnetism: undecided, since the states that were compared may fill their orbitals differently. The results here are for the one that ends lowest, which is ferrimagnetic, with no net moment. Its opposed Ni and Cr moments are equal, as in an antiferromagnet, and it counts as ferrimagnetic only because no symmetry relates their sites. Spins are opposed in all of the Cr1–Cr2 pairs at 2.90 Å and in none of the Cr2–Cr2 pairs at 2.92 Å. The moments within atomic spheres, whose radii are about 0.4 of each atom's shortest bond and so grow with it, are Ni ±1.56, Cr2 2.32, Cr1 −2.34, O2 ±0.04, O1 ±0.04 μB.", "This is the lowest state found from 11 collinear starts. On the structure to which parallel spins first relaxed, rougher runs with fewer k-points give the states these energies in meV per Ni or Cr atom, by the share of pairs that are opposed: 2/3 of Cr–Cr at 2.94 Å and half of Ni–Ni at 3.60 Å, −187; this order (2/3 of Cr–Cr at 2.94 Å and all of Ni–Ni at 3.60 Å), −179; 2/3 of Cr–Cr at 2.94 Å and none of Ni–Ni at 3.60 Å, −175; parallel, 0. With each relaxed and with the full k-points, this state lies 84 meV per Ni or Cr atom below parallel spins. The order that is lowest in the list ends 6.5 meV per Ni or Cr atom above this one. The list leaves out further states, from −156 up. In the list, the state at 0 is a metal.", "This order drops a symmetry axis through the Ni ions, whose partly filled d level can then take a filling of its orbitals that parallel spins may have missed. So its difference from parallel spins may not be a coupling of the spins and isn't counted as one, and the order is in doubt.", "Parallel spins gain 121 meV per Ni or Cr atom by a distortion that changes the crystal's symmetry, to which an opposed order led, and the comparison allows for that.", "Band gap (MS2): 1.20 eV, indirect, from the zone-boundary point k = (0, 0, 1) to a point near k = (0.5, 0.5, 0.03). Both edges belong to the spin of the positive moments. The least direct gap within one spin is 1.34 eV, at the zone-boundary point k = (0.5, 0.5, 0). Here k is in the reciprocal axes of the conventional cell."], "on_the_method": {"caveats": ["This order drops a symmetry axis through the Ni ions, whose partly filled d level can then take a filling of its orbitals that parallel spins may have missed. So its difference from parallel spins may not be a coupling of the spins and isn't counted as one, and the order is in doubt."]}}, "run_times": {"this_calculation": ["VASP, MS2 single point, 14 runs (14 atoms, light settings): from 5.8 min (5×5×5 k-mesh) to 2.0 h (5×5×5 k-mesh, spin-polarised) on 4 vCPUs, summing to 8.7 h.", "VASP, MS2 single point, 8 runs (spin-polarised): from 7.5 min (14 atoms, 5×5×5 k-mesh, light settings) to 2.4 h (28 atoms, 108 k-points) on 16 vCPUs, summing to 6.6 h.", "The learned potential PET-OMat, finite-difference Hessian to precondition DFT's relaxation, 7 runs: from 9 s (14 atoms) to 15 s (28 atoms) on 4 vCPUs, summing to 75 s.", "VASP, MS2 relaxation, 7 runs (spin-polarised): from 16 min (14 atoms, 45 k-points, 5 steps) to 2.6 h (28 atoms, 3×3×3 k-mesh, 11 steps) on 16 vCPUs, summing to 5.7 h.", "VASP, MS2 single point with band energies (14 atoms, 6×6×6 k-mesh, bands at 164 k-points, spin-polarised): 33 min on 16 vCPUs (Intel Xeon).", "Together these used 241 vCPU-hours."]}}